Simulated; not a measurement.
{"formula": "C5HF4N", "space_group": "Pnma", "property": "electric field gradients and quadrupole couplings", "method": {"name": "r²SCAN+rVV10", "program": "dft", "known_error": "In our tests on 74 crystals, 83 quadrupole couplings of various elements lay typically 10% from the measured ones, and within 25% four times in five, though small ones can be far off."}, "notes": ["The gradients are for atoms at rest. Vzz is the tensor's principal value of largest size. A coupling is the size of eQVzz/h, for the isotope's tabulated quadrupole moment Q (Stone, IAEA, INDC(NDS)-0833, 2021). A site's number counts its element's sites in the structure's order.", "Our tests had no ²H, and no ¹⁴N in a molecule. Where water or a CH₃, NH₃ or NH₄ group turns, a measured coupling is an average, and can be far smaller.", "The remaining notes are on the crystal's structure and ground state.", "In a crystal of molecules, the gap in r²SCAN+rVV10 was typically 35 to 45% narrower than by G₀W₀ in our tests."], "structure": {"cell": {"a": 6.477, "b": 7.571, "c": 9.935}, "sites": [["C", "4c", 0.2082, 0.25, 0.0119], ["C", "8d", 0.1048, 0.602, 0.3389], ["C", "8d", 0.2286, 0.5943, 0.4525], ["H", "4c", 0.1115, 0.25, 0.1005], ["N", "4c", 0.4563, 0.25, 0.7842], ["F", "8d", 0.0396, 0.0481, 0.2821], ["F", "8d", 0.215, 0.562, 1.0031]], "relaxed_in": "r²SCAN+rVV10", "starting_structure": "a measured one from the Crystallography Open Database"}, "values": {"sites": {"C1": {"Vzz_1e21_V_per_m2": 2.55, "asymmetry": 0.24}, "C2": {"Vzz_1e21_V_per_m2": 3.25, "asymmetry": 0.62}, "C3": {"Vzz_1e21_V_per_m2": 4.01, "asymmetry": 0.62}, "H": {"Vzz_1e21_V_per_m2": 2.87, "asymmetry": 0.05, "isotope": "2H", "quadrupole_coupling_size_MHz": 0.199, "highest_NQR_line_MHz": 0.152}, "N": {"Vzz_1e21_V_per_m2": -8.24, "asymmetry": 0.06, "Vzz_axis": "at 59° to its shortest bond (to C)", "isotope": "14N", "quadrupole_coupling_size_MHz": 4.07, "highest_NQR_line_MHz": 3.11}, "F1": {"Vzz_1e21_V_per_m2": 27.3, "asymmetry": 0.19}, "F2": {"Vzz_1e21_V_per_m2": 28.4, "asymmetry": 0.15}}}, "ground_state": {"method": "r²SCAN+rVV10", "program": "dft", "energy_above_hull_meV_per_atom": 287, "magnetic_order": "none"}, "notes_on_the_results": {"notes": ["Among the atoms of N, Vzz lies along 2 different directions.", "By Löwdin's projections, N's p orbital along the axis of Vzz holds 1.58 electrons, and the two across it 1.17 each on average. These counts move charge from anions to cations, so they compare only between sites with like neighbours, and to about 0.03 electron. In our tests such counts followed large changes of a gradient, but not always those of about 10%.", "The remaining notes are on the crystal's structure and ground state.", "Its volume ends 7% smaller than in the measured structure from which it began. The calculation leaves out thermal and zero-point expansion."]}, "run_times": {"this_property": ["r²SCAN+rVV10 single point with electric field gradients (44 atoms, 80 k-points): 20 s on 16 vCPUs (Intel Xeon).", "r²SCAN+rVV10 single point (44 atoms, 80 k-points): 28 s on 16 vCPUs (Intel Xeon).", "Together these used 13 vCPU-minutes."]}}